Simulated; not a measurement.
{"formula": "InTiF6", "space_group": "P-1", "property": "phonon spectrum", "method": {"name": "harmonic phonons by finite displacements in r²SCAN+U", "program": "The DFT code for the forces and phonopy 4.13 for the interpolation, with our own scripts for the force constants and sums", "known_error": "In our tests of r²SCAN on magnetic insulators, mostly with a U, the highest optical frequency at Γ, without any longitudinal shift, was typically 1% from the measured one and at worst 35% (17 crystals), and the entropy, which lacks the spins' part, up to 22% too low (4)."}, "notes": ["The force constants are from frozen waves at 8 distinct wavevectors, on a superlattice that is at least 10 Å across.", "The LO–TO splitting is from Born charges and ε∞ found by perturbation theory with PBEsol+U, on the crystal as relaxed in PBEsol+U, with a U of 4 eV on Ti, so the longitudinal modes and the highest frequency are less sure than the rest.", "The optical frequencies at Γ are without the shift of the longitudinal modes.", "The sums over the modes are given whether or not the crystal survives to each temperature, and leave out anharmonicity, thermal expansion and the spins' part.", "An instability between the calculated wavevectors could be missed, as could a weak one to a uniform strain.", "The Debye temperature is that of a Debye spectrum with the same mean frequency, and can lie far from the usual one, which rests on the sound waves.", "Wavevectors q are in the reciprocal axes of the conventional cell.", "The remaining notes are on the crystal's structure and ground state.", "In our tests on five chlorides and bromides, the gap in r²SCAN with a U was up to 1.5 eV too narrow. We have tested no fluoride, whose gap may be several eV too narrow.", "r²SCAN+U can choose the wrong magnetic order, or give one to a crystal that really has none.", "A U can give moments to a compound with one d electron that really has none, as it does the metal SrVO₃, and VO₂, whose ions really pair.", "With a U, an order of the d orbitals can distort a crystal far more than it really does."], "caution": "Some of these results are doubtful; see the notes after them.", "structure": {"cell": {"a": 5.186, "b": 5.232, "c": 5.61, "alpha": 63.3, "beta": 62.69, "gamma": 60.95}, "sites": [["In", "1a", 0, 0, 0], ["Ti", "1h", 0.5, 0.5, 0.5], ["F", "2i", 0.1274, 0.7396, 0.7493], ["F", "2i", 0.2637, 0.6277, 0.2514], ["F", "2i", 0.3813, 0.1345, 0.7393]], "relaxed_in": "r²SCAN+U (U = 1.4 eV on Ti)", "starting_structure": "a calculated one from the Alexandria database"}, "values": {"has_imaginary_modes": false, "highest_frequency_cm-1": 659, "optical_frequencies_at_gamma_cm-1": [81, 111, 133, 136, 160, 190, 194, 203, 212, 221, 245, 267, 280, 345, 363, 372, 447, 498, 508, 515, 610], "highest_longitudinal_frequency_at_gamma_cm-1": 659, "frequencies_at_zone_boundary_cm-1": {"q = (1/2, 0, 0)": [46, 80, 97, 101, 118, 132, 140, 171, 175, 201, 216, 231, 250, 273, 301, 305, 327, 367, 369, 458, 479, 501, 606, 623], "q = (0, 1/2, 1/2)": [50, 62, 86, 100, 108, 136, 146, 151, 153, 181, 208, 210, 225, 229, 243, 285, 367, 379, 417, 501, 509, 518, 551, 593], "q = (1/2, 1/2, 0)": [52, 58, 88, 115, 131, 132, 149, 152, 182, 187, 202, 218, 224, 231, 277, 362, 384, 390, 411, 502, 508, 520, 543, 583], "q = (1/2, 0, 1/2)": [52, 57, 78, 126, 139, 140, 147, 152, 175, 182, 209, 212, 233, 234, 272, 371, 378, 398, 405, 497, 507, 527, 540, 579], "q = (0, 1/2, 0)": [55, 77, 96, 111, 122, 136, 140, 165, 174, 192, 213, 240, 259, 272, 303, 306, 330, 359, 368, 456, 467, 500, 606, 631], "q = (0, 0, 1/2)": [73, 89, 102, 110, 116, 148, 150, 159, 186, 192, 214, 214, 242, 273, 287, 318, 333, 351, 357, 453, 465, 501, 612, 649], "q = (1/2, 1/2, 1/2)": [76, 84, 103, 104, 116, 123, 139, 168, 173, 198, 199, 231, 250, 261, 308, 312, 334, 356, 365, 458, 480, 500, 607, 623]}, "dispersion_cm-1": {"(ζ, 0, 0)": {"ζ = 0": [0, 0, 0, 81, 111, 135, 147, 162, 192, 203, 209, 217, 221, 245, 267, 280, 345, 370, 381, 447, 504, 514, 610, 631], "ζ = 1/8*": [31, 32, 36, 77, 110, 138, 153, 160, 187, 196, 212, 219, 236, 248, 270, 281, 342, 367, 379, 449, 504, 511, 610, 629], "ζ = 1/4*": [53, 60, 65, 75, 112, 141, 153, 167, 180, 184, 216, 235, 240, 265, 274, 293, 336, 361, 375, 453, 500, 503, 609, 627], "ζ = 3/8*": [50, 76, 85, 94, 116, 138, 143, 172, 174, 192, 220, 231, 247, 272, 288, 309, 329, 361, 371, 457, 486, 502, 607, 624], "ζ = 1/2": [46, 80, 97, 101, 118, 132, 140, 171, 175, 201, 216, 231, 250, 273, 301, 305, 327, 367, 369, 458, 479, 501, 606, 623]}, "(0, ζ, 0)": {"ζ = 0": [0, 0, 0, 81, 111, 133, 146, 162, 193, 203, 206, 219, 221, 245, 267, 280, 353, 371, 375, 447, 498, 510, 610, 639], "ζ = 1/8*": [29, 32, 37, 82, 112, 134, 150, 162, 188, 197, 215, 217, 236, 247, 268, 282, 350, 366, 374, 451, 494, 509, 609, 638], "ζ = 1/4*": [49, 58, 68, 89, 116, 135, 153, 165, 180, 183, 220, 236, 240, 265, 276, 292, 338, 357, 373, 458, 483, 506, 608, 636], "ζ = 3/8*": [55, 72, 88, 105, 120, 135, 148, 167, 175, 184, 219, 239, 252, 271, 294, 314, 323, 353, 371, 463, 467, 502, 607, 633], "ζ = 1/2": [55, 77, 96, 111, 122, 136, 140, 165, 174, 192, 213, 240, 259, 272, 303, 306, 330, 359, 368, 456, 467, 500, 606, 631]}, "(0, 0, ζ)": {"ζ = 0": [0, 0, 0, 81, 111, 133, 137, 176, 190, 196, 203, 221, 241, 245, 267, 280, 345, 363, 373, 447, 498, 510, 610, 653], "ζ = 1/8*": [27, 31, 40, 87, 112, 134, 139, 174, 189, 196, 208, 222, 240, 254, 267, 281, 344, 359, 371, 450, 493, 508, 610, 652], "ζ = 1/4*": [52, 58, 77, 96, 113, 137, 144, 167, 187, 197, 208, 227, 242, 267, 269, 291, 341, 349, 368, 456, 481, 506, 611, 651], "ζ = 3/8*": [69, 79, 104, 104, 110, 144, 152, 158, 186, 195, 209, 221, 243, 271, 281, 311, 337, 343, 362, 460, 465, 503, 612, 650], "ζ = 1/2": [73, 89, 102, 110, 116, 148, 150, 159, 186, 192, 214, 214, 242, 273, 287, 318, 333, 351, 357, 453, 465, 501, 612, 649]}}, "density_of_states": {"bin_width_cm-1": 40, "percent_of_modes": [1, 7, 11, 12, 11, 10, 9, 3, 6, 8, 1, 4, 8, 0, 3, 5, 0]}, "mean_frequency_cm-1": 273, "mean_frequency_by_element_cm-1": {"In": 181, "Ti": 320, "F": 280}, "debye_temperature_of_the_mean_frequency_K": 523, "widest_gap_cm-1": 30, "branch_groups": [{"branches": 19, "range_cm-1": [0, 417], "kinetic_energy_percent": {"F": 73, "In": 15, "Ti": 12}}, {"branches": 3, "range_cm-1": [447, 527], "kinetic_energy_percent": {"F": 80, "Ti": 18}}, {"branches": 2, "range_cm-1": [540, 659], "kinetic_energy_percent": {"F": 88}}], "zero_point_energy_meV_per_atom": 50.7, "vibrational_free_energy_meV_per_atom": {"50 K": 50, "100 K": 48, "200 K": 35, "298 K": 13, "600 K": -94, "1000 K": -292}, "vibrational_entropy_J_per_K_mol_atoms": {"50 K": 2.3, "100 K": 7.5, "200 K": 17.5, "298 K": 25.4, "600 K": 41.2, "1000 K": 53.6}, "isochoric_heat_capacity_J_per_K_mol_atoms": {"50 K": 4.6, "100 K": 10.8, "200 K": 17.9, "298 K": 21.0, "600 K": 23.8, "1000 K": 24.5}, "isochoric_specific_heat_at_298_K_J_per_g_K": 0.608, "mean_on_site_force_constant_N_per_m": {"In": 338, "Ti": 357, "F": 118}, "rms_displacement_along_one_axis_at_298_K_Å": null, "rms_displacement_along_one_axis_at_0_K_Å": null, "rms_displacement_by_axis_at_298_K_Å": null}, "ground_state": {"method": "r²SCAN+U", "program": "dft", "energy_above_hull_meV_per_atom": 4, "magnetic_order": "ferromagnetic", "kind_of_order_is_decided_in_this_method": false}, "notes_on_the_results": {"notes": ["No mode is imaginary at the wavevectors that were calculated. Between them the interpolation dips to 11i cm⁻¹ in a few modes, which is probably its own error. Calculated directly at q = (1/8, 1/8, 1/4), where it gave 11i, the lowest mode is 27 cm⁻¹.", "The zone's boundary is listed only where a wave doubles the cell. The softest mode there has 88% of its kinetic energy on F and 12% on In. F moves furthest.", "The displacements are unsettled and may be far off, and the sums at 50 to 200 K are less sure than the rest, since they rest on the longest waves, which the interpolation makes too soft.", "The forces are those of its calculated ferromagnetic order at 0 K.", "Its d or f orbitals are ordered, and how its modes split depends on which of their states the search found.", "The dispersion's lines are in the reciprocal axes of the conventional cell, and run from Γ up to the wave that doubles the primitive cell. A point with * is interpolated, which is least sure for the lowest branches, and can make a real mode imaginary. At ζ = 0 the longitudinal modes have their shift for that direction. Here the interpolation may well make the lowest modes too soft.", "The remaining notes are on the crystal's structure and ground state.", "The crystal's relaxation began in space group R-3 with 8 atoms in the primitive cell, and didn't keep that symmetry.", "The magnetic order is undecided, since the lowest states are too close to rank with confidence.", "The gap depends on the order: in r²SCAN+U and on the same k-points, another state, with opposed spins and no net moment, has a gap that is 0.14 eV wider."]}, "run_times": {"this_property": ["r²SCAN+U single point, 137 runs (spin-polarised): from 12 s (8 atoms, 6×6×6 k-mesh) to 3.4 min (64 atoms, 24 k-points) on 16 vCPUs, summing to 95 min.", "PBEsol+U single point, 4 runs (8 atoms, spin-polarised): from 7 s (48 k-points, light settings) to 11 s (100 k-points) on 4 vCPUs (AMD EPYC), summing to 36 s.", "PBEsol+U search for the lowest filling of the orbitals, 2 runs (8 atoms, 3×3×3 k-mesh, spin-polarised, light settings): 7 to 22 s each on 4 vCPUs (AMD EPYC).", "PBEsol+U relaxation, 2 runs (8 atoms, spin-polarised): 14 s (7×7×7 k-mesh, 2 steps) and 29 s (100 k-points, 13 steps) on 16 vCPUs (AMD EPYC).", "PBEsol+U single point with band energies, 2 runs (8 atoms, 7×7×7 k-mesh, spin-polarised): 14 s (bands at 31 k-points) and 15 s (bands at 259 k-points) on 16 vCPUs (AMD EPYC).", "PBEsol+U DFPT permittivity and Born charges with their ground state (8 atoms, 5×5×5 k-mesh, further k-points of its own for the field's response, spin-polarised): 60 s on 16 vCPUs (AMD EPYC).", "phonopy, phonon spectrum and thermal properties from given force constants (8 atoms): 5 s on 4 vCPUs (AMD EPYC).", "phonopy, phonon density of states from given force constants (8 atoms): 3 s on 4 vCPUs (AMD EPYC).", "phonopy, phonon dispersion from given force constants (8 atoms): 2 s on 4 vCPUs (AMD EPYC).", "Together these used 26 vCPU-hours."]}}